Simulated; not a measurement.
{"formula": "ScAgAu4", "space_group": "C2/m", "property": "electric field gradients and quadrupole couplings", "method": {"name": "r²SCAN", "program": "dft", "known_error": "These runs use's own PAW data, which differ from the ground state's."}, "notes": ["The gradients are for atoms at rest. Vzz is the tensor's principal value of largest size. A coupling is the size of eQVzz/h, for the isotope's tabulated quadrupole moment Q (Stone, IAEA, INDC(NDS)-0833, 2021). A site's number counts its element's sites in the structure's order.", "Spin–orbit coupling is left out, which can move the gradients at and beside Au. In our tests it moved some heavy elements' by next to nothing, and Bi's in Bi₂Se₃ by over half."], "caution": "Some of these results are doubtful; see the notes after them.", "structure": {"cell": {"a": 9.338, "b": 3.778, "c": 6.531, "beta": 109.84}, "sites": [["Sc", "2a", 0, 0, 0], ["Ag", "2c", 0, 0, 0.5], ["Au", "4i", 0.3351, 0, 0.1663], ["Au", "4i", 0.3379, 0, 0.6707]], "relaxed_in": "r²SCAN", "starting_structure": "a calculated one from the Alexandria database"}, "values": {"sites": {"Sc": {"Vzz_1e21_V_per_m2": -1.36, "asymmetry": 0.66, "isotope": "45Sc", "quadrupole_coupling_size_MHz": 7.26, "highest_NQR_line_MHz": 1.48}, "Ag": {"Vzz_1e21_V_per_m2": 0.64, "asymmetry": 0.81}, "Au1": {"Vzz_1e21_V_per_m2": -8.23, "asymmetry": 0.19, "Vzz_axis": "at 16° to its shortest bond (to Au)", "isotope": "197Au", "quadrupole_coupling_size_MHz": 109, "highest_NQR_line_MHz": 54.7}, "Au2": {"Vzz_1e21_V_per_m2": -12.1, "asymmetry": 0.03, "Vzz_axis": "along a", "isotope": "197Au", "quadrupole_coupling_size_MHz": 160, "highest_NQR_line_MHz": 79.9}}}, "ground_state": {"method": "r²SCAN", "program": "dft", "energy_above_hull_meV_per_atom": 71, "magnetic_order": "none"}, "notes_on_the_results": {"notes": ["By Löwdin's projections in the DFT code, Au1's d orbitals hold 9.70 electrons, and dxy + dx²−y² − (dxz + dyz)/2 − dz² is +0.01, with z along the axis of Vzz; Au2's d orbitals hold 9.73 electrons, and dxy + dx²−y² − (dxz + dyz)/2 − dz² is −0.02, with z along the axis of Vzz. These counts move charge from anions to cations, so they compare only between sites with like neighbours, and to about 0.03 electron. A positive imbalance makes Vzz more positive, but uneven p orbitals, which aren't counted, often outweigh it.", "The gradient at Au1 and Au2 is less sure than the known error says. Those of linear gold(I) were 11 to 38% too small, and those of square-planar gold(III) up to 1.9 mm/s off, most of all where the measured one is near zero.", "At Sc and Ag, a coarser mesh of k-points may change the gradient by up to a quarter, or by 0.04 × 10²¹ V/m² where it is small.", "Where the asymmetry is near 1, Vzz's sign and axis say little."]}, "run_times": {"this_property": ["r²SCAN single point with electric field gradients (6 atoms, 4,224 k-points): 37 s on 16 vCPUs (Intel Xeon).", "r²SCAN single point with electric field gradients on a coarser k-mesh as a check (6 atoms, 1,728 k-points): 82 s on 4 vCPUs (Intel Xeon).", "r²SCAN single point (6 atoms, 972 k-points): 23 s on 16 vCPUs (Intel Xeon).", "Together these used 21 vCPU-minutes."]}}